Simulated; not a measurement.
{"series": "Ions by the loss of F from InH₃₋ₙFₙ, in the gas", "what_changes": "the number of H ligands that F replaces, n", "about": "These values are gathered from the members' own records, and the series may have further members that aren't given here. A pair of members is compared in the methods that have both. The methods disagree on it if two put it in opposite orders, each by more than any stated margin, and it's otherwise too close to tell if one is within that margin. Signs are counted likewise. A percentage is null where the mean size is within the margin. Agreement between methods doesn't show that they're right.", "quantities": [{"quantity": "the threshold at 0 K of dissociative attachment, with the electron on what is lost, in eV", "methods_and_checks": ["A threshold is the least energy that an electron has to bring for the parts at rest, with no barrier or resonance calculated, and a negative one means that the step gives out energy. Single points in PySCF, in a triple-zeta basis with diffuse functions (quadruple zeta for CCSD(T)), on ωB97X-D3(BJ) structures, with a shared spin–orbit shift and, unless the value is vertical, zero-point energy. A member may never have been made. Each ion has the lowest form that any start reached. Other isomers weren't searched for, and may lie lower. Thresholds of attachment aren't checked against measurements."], "members": [{"member": "e⁻ + InH2F → InH2 + F⁻", "ωB97M-V": 1.76, "PBE0-D3(BJ)": 1.71, "r²SCAN-D4": 1.76, "B2GP-PLYP-D3(BJ)": 1.72, "CCSD(T)": 1.79}, {"member": "e⁻ + InHF2 → InHF + F⁻", "ωB97M-V": 1.44, "PBE0-D3(BJ)": 1.38, "r²SCAN-D4": 1.41, "B2GP-PLYP-D3(BJ)": 1.36, "CCSD(T)": 1.47}, {"member": "e⁻ + InF3 → InF2 + F⁻", "ωB97M-V": 1.02, "PBE0-D3(BJ)": 0.96, "r²SCAN-D4": 0.99, "B2GP-PLYP-D3(BJ)": 0.95, "CCSD(T)": 1.09}], "agreement": {"margin": 0.05, "all methods": {"on_each_member's_sign": {"agree": 3, "disagree": 0}, "on_each_pair's_order": {"agree": 3, "disagree": 0}}, "PBE0-D3(BJ) against ωB97M-V": {"on_each_member's_sign": {"agree": 3, "disagree": 0}, "on_each_pair's_order": {"agree": 3, "disagree": 0}, "mean_difference": -0.0567, "mean_absolute_difference_as_percent_of_the_mean_size": 4.0, "mean_absolute_difference_in_changes_between_members_as_percent_of_their_mean_size": 1.4}, "r²SCAN-D4 against ωB97M-V": {"on_each_member's_sign": {"agree": 3, "disagree": 0}, "on_each_pair's_order": {"agree": 3, "disagree": 0}, "mean_difference": -0.02, "mean_absolute_difference_as_percent_of_the_mean_size": 1.4, "mean_absolute_difference_in_changes_between_members_as_percent_of_their_mean_size": 4.1}, "B2GP-PLYP-D3(BJ) against ωB97M-V": {"on_each_member's_sign": {"agree": 3, "disagree": 0}, "on_each_pair's_order": {"agree": 3, "disagree": 0}, "mean_difference": -0.0633, "mean_absolute_difference_as_percent_of_the_mean_size": 4.5, "mean_absolute_difference_in_changes_between_members_as_percent_of_their_mean_size": 5.4}, "CCSD(T) against ωB97M-V": {"on_each_member's_sign": {"agree": 3, "disagree": 0}, "on_each_pair's_order": {"agree": 3, "disagree": 0}, "mean_difference": 0.0433, "mean_absolute_difference_as_percent_of_the_mean_size": 3.1, "mean_absolute_difference_in_changes_between_members_as_percent_of_their_mean_size": 5.4}}}, {"quantity": "the threshold at 0 K of dissociative ionisation, in eV", "methods_and_checks": ["A threshold is the least energy that an electron has to bring for the parts at rest, with no barrier or resonance calculated, and a negative one means that the step gives out energy. Single points in PySCF, in a triple-zeta basis with diffuse functions (quadruple zeta for CCSD(T)), on ωB97X-D3(BJ) structures, with a shared spin–orbit shift and, unless the value is vertical, zero-point energy. A member may never have been made. Each ion has the lowest form that any start reached. Other isomers weren't searched for, and may lie lower. The check that follows covers only the members that are marked as within it. On 16 measured thresholds of dissociative ionisation (of halomethanes, three hydrides and three carbonyls), ωB97M-V is off by a mean of 0.25 eV (2.1%), which passes the limit of 3% that was set beforehand, as do its trends."], "members": [{"member": "e⁻ + InH2F → InH2⁺ + F + 2 e⁻", "ωB97M-V": 11.75, "PBE0-D3(BJ)": 11.64, "r²SCAN-D4": 11.85, "B2GP-PLYP-D3(BJ)": 11.72, "CCSD(T)": 11.81}, {"member": "e⁻ + InHF2 → InHF⁺ + F + 2 e⁻", "ωB97M-V": 12.44, "PBE0-D3(BJ)": 12.32, "r²SCAN-D4": 12.49, "B2GP-PLYP-D3(BJ)": 12.42, "CCSD(T)": 12.51}, {"member": "e⁻ + InF3 → InF2⁺ + F + 2 e⁻", "ωB97M-V": 13.34, "PBE0-D3(BJ)": 13.22, "r²SCAN-D4": 13.37, "B2GP-PLYP-D3(BJ)": 13.35, "CCSD(T)": 13.44}], "agreement": {"margin": 0.05, "all methods": {"on_each_member's_sign": {"agree": 3, "disagree": 0}, "on_each_pair's_order": {"agree": 3, "disagree": 0}}, "PBE0-D3(BJ) against ωB97M-V": {"on_each_member's_sign": {"agree": 3, "disagree": 0}, "on_each_pair's_order": {"agree": 3, "disagree": 0}, "mean_difference": -0.117, "mean_absolute_difference_as_percent_of_the_mean_size": 0.9, "mean_absolute_difference_in_changes_between_members_as_percent_of_their_mean_size": 0.6}, "r²SCAN-D4 against ωB97M-V": {"on_each_member's_sign": {"agree": 3, "disagree": 0}, "on_each_pair's_order": {"agree": 3, "disagree": 0}, "mean_difference": 0.06, "mean_absolute_difference_as_percent_of_the_mean_size": 0.5, "mean_absolute_difference_in_changes_between_members_as_percent_of_their_mean_size": 4.4}, "B2GP-PLYP-D3(BJ) against ωB97M-V": {"on_each_member's_sign": {"agree": 3, "disagree": 0}, "on_each_pair's_order": {"agree": 3, "disagree": 0}, "mean_difference": -0.0133, "mean_absolute_difference_as_percent_of_the_mean_size": 0.2, "mean_absolute_difference_in_changes_between_members_as_percent_of_their_mean_size": 2.5}, "CCSD(T) against ωB97M-V": {"on_each_member's_sign": {"agree": 3, "disagree": 0}, "on_each_pair's_order": {"agree": 3, "disagree": 0}, "mean_difference": 0.0767, "mean_absolute_difference_as_percent_of_the_mean_size": 0.6, "mean_absolute_difference_in_changes_between_members_as_percent_of_their_mean_size": 2.5}}}, {"quantity": "the threshold at 0 K of dissociative attachment, with the electron on what remains, in eV", "methods_and_checks": ["A threshold is the least energy that an electron has to bring for the parts at rest, with no barrier or resonance calculated, and a negative one means that the step gives out energy. Single points in PySCF, in a triple-zeta basis with diffuse functions (quadruple zeta for CCSD(T)), on ωB97X-D3(BJ) structures, with a shared spin–orbit shift and, unless the value is vertical, zero-point energy. A member may never have been made. Each ion has the lowest form that any start reached. Other isomers weren't searched for, and may lie lower. Thresholds of attachment aren't checked against measurements."], "members": [{"member": "e⁻ + InH2F → InH2⁻ + F", "ωB97M-V": 3.74, "PBE0-D3(BJ)": 3.62, "r²SCAN-D4": 3.74, "B2GP-PLYP-D3(BJ)": 3.75, "CCSD(T)": 3.72}, {"member": "e⁻ + InHF2 → InHF⁻ + F", "ωB97M-V": 2.79, "PBE0-D3(BJ)": 2.69, "r²SCAN-D4": 2.82, "B2GP-PLYP-D3(BJ)": 2.75, "CCSD(T)": 2.79}, {"member": "e⁻ + InF3 → InF2⁻ + F", "ωB97M-V": 1.19, "PBE0-D3(BJ)": 1.11, "r²SCAN-D4": 1.24, "B2GP-PLYP-D3(BJ)": 1.09, "CCSD(T)": 1.21}], "agreement": {"margin": 0.05, "all methods": {"on_each_member's_sign": {"agree": 3, "disagree": 0}, "on_each_pair's_order": {"agree": 3, "disagree": 0}}, "PBE0-D3(BJ) against ωB97M-V": {"on_each_member's_sign": {"agree": 3, "disagree": 0}, "on_each_pair's_order": {"agree": 3, "disagree": 0}, "mean_difference": -0.1, "mean_absolute_difference_as_percent_of_the_mean_size": 3.9, "mean_absolute_difference_in_changes_between_members_as_percent_of_their_mean_size": 1.6}, "r²SCAN-D4 against ωB97M-V": {"on_each_member's_sign": {"agree": 3, "disagree": 0}, "on_each_pair's_order": {"agree": 3, "disagree": 0}, "mean_difference": 0.0267, "mean_absolute_difference_as_percent_of_the_mean_size": 1.0, "mean_absolute_difference_in_changes_between_members_as_percent_of_their_mean_size": 2.0}, "B2GP-PLYP-D3(BJ) against ωB97M-V": {"on_each_member's_sign": {"agree": 3, "disagree": 0}, "on_each_pair's_order": {"agree": 3, "disagree": 0}, "mean_difference": -0.0433, "mean_absolute_difference_as_percent_of_the_mean_size": 1.9, "mean_absolute_difference_in_changes_between_members_as_percent_of_their_mean_size": 4.3}, "CCSD(T) against ωB97M-V": {"on_each_member's_sign": {"agree": 3, "disagree": 0}, "on_each_pair's_order": {"agree": 3, "disagree": 0}, "mean_difference": 0.0, "mean_absolute_difference_as_percent_of_the_mean_size": 0.5, "mean_absolute_difference_in_changes_between_members_as_percent_of_their_mean_size": 1.6}}}]}